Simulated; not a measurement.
{"formula": "SnGe2F8", "space_group": "C2/m", "property": "Seebeck coefficient against doping and temperature", "of": {"carriers": "electrons"}, "method": {"name": "Boltzmann equation at a constant relaxation time, on r²SCAN's bands with spin–orbit coupling and without rVV10", "program": "The DFT code and BoltzTraP2 26.3.1", "known_error": "In our only tests with gaps over 1 eV in r²SCAN, on three oxides and TiCoSb, whose gaps reach 2.2 eV, it fell short of all 14 measured coefficients, typically by a third."}, "notes": ["BoltzTraP2 interpolated the bands from 552 k-points that symmetry leaves distinct, and misses further points near the edges by about 1 meV.", "Each mass is that of one parabolic band with as many electrons and the same conductivity or Seebeck coefficient.", "While one sign of carrier conducts, the coefficient depends on how the relaxation time changes with energy, and not on its length. The second set of values has scattering in proportion to the density of states, which in doped crystals missed measurements by more, nearly always falling short, and sometimes had the wrong sign.", "The highest power factor is sought among the dopings of 10¹⁷ to 10²¹ per cm³ that give the coefficient the carriers' own sign, and leave the Fermi level within 0.5 eV of the gap.", "Doping only moves the Fermi level in the static crystal's bands, which is crude at 10²¹ per cm³. Phonon drag and polarons are left out, and whether the crystal can be so doped or so heated isn't calculated.", "The remaining notes are on the crystal's structure and ground state.", "The gap of a halide in r²SCAN+rVV10 is typically 25 to 35% too narrow, by our tests."], "caution": "Some of these results are doubtful; see the notes after them.", "structure": {"cell": {"a": 9.178, "b": 7.176, "c": 5.093, "beta": 104.31}, "sites": [["Sn", "2a", 0, 0, 0], ["Ge", "4i", 0.3565, 0, 0.7203], ["F", "4i", 0.1292, 0, 0.738], ["F", "4i", 0.3864, 0, 0.0905], ["F", "8j", 0.1273, 0.1941, 0.218]], "relaxed_in": "r²SCAN+rVV10", "starting_structure": "a calculated one from the Alexandria database"}, "values": {"net_doping_per_cm3": [1e+18, 1e+19, 1e+20, 1e+21], "seebeck_coefficient_microvolt_per_K": {"300 K": [-645, -447, -249, -69], "600 K": [-707, -509, -311, -119], "900 K": [-743, -544, -346, -151]}, "seebeck_coefficient_with_scattering_by_density_of_states_microvolt_per_K": {"300 K": [-636, -437, -241, -61], "600 K": [-695, -497, -299, -105], "900 K": [-729, -530, -332, -136]}, "seebeck_coefficient_by_axis_microvolt_per_K": {"best conducting": {"300 K": [-645, -447, -249, -69], "600 K": [-708, -510, -311, -120], "900 K": [-744, -546, -348, -153]}, "second": {"300 K": [-642, -444, -246, -63], "600 K": [-699, -501, -302, -108], "900 K": [-730, -531, -333, -135]}, "third": {"300 K": [-659, -461, -264, -88], "600 K": [-733, -535, -337, -143], "900 K": [-768, -569, -370, -169]}}, "conductivity_over_relaxation_time_1e18_per_ohm_m_s": {"300 K": [0.024, 0.24, 2.4, 23], "600 K": [0.024, 0.24, 2.3, 23], "900 K": [0.023, 0.23, 2.2, 22]}, "conductivity_over_relaxation_time_by_axis_1e18_per_ohm_m_s": {"best conducting": {"300 K": [0.057, 0.57, 5.7, 54], "600 K": [0.055, 0.55, 5.5, 53], "900 K": [0.053, 0.53, 5.3, 51]}, "second": {"300 K": [0.014, 0.14, 1.4, 13], "600 K": [0.013, 0.13, 1.3, 12], "900 K": [0.012, 0.12, 1.2, 11]}, "third": {"300 K": [0.0024, 0.024, 0.24, 2.9], "600 K": [0.0027, 0.027, 0.28, 3.1], "900 K": [0.003, 0.03, 0.3, 3.2]}}, "fermi_level_above_the_conduction_band_bottom_eV": {"300 K": [-0.14, -0.08, -0.02, 0.1], "600 K": [-0.32, -0.2, -0.08, 0.09], "900 K": [-0.51, -0.33, -0.15, 0.07]}, "conductivity_mass_in_electron_masses": {"300 K": [1.2, 1.2, 1.2, 1.2], "600 K": [1.2, 1.2, 1.2, 1.2], "900 K": [1.2, 1.2, 1.3, 1.3]}, "seebeck_mass_in_electron_masses": {"300 K": [3.2, 3.2, 3.1, 2.4], "600 K": [2.6, 2.6, 2.6, 2.2], "900 K": [2.3, 2.3, 2.3, 2.0]}, "highest_power_factor_over_relaxation_time_1e10_W_per_m_K2_s": {"300 K": 18, "600 K": 35, "900 K": 50}, "doping_at_that_power_factor_per_cm3": {"300 K": 3e+20, "600 K": 5e+20, "900 K": 8e+20}, "seebeck_coefficient_at_that_power_factor_microvolt_per_K": {"300 K": -168, "600 K": -168, "900 K": -173}, "gap_of_these_bands_eV": 3.86}, "ground_state": {"method": "r²SCAN+rVV10", "program": "dft", "energy_above_hull_meV_per_atom": 88, "magnetic_order": "none"}, "notes_on_the_results": {"notes": ["The bands have a gap of 3.86 eV, against a gap of 3.86 eV without spin–orbit coupling.", "Within 0.3 eV of their bottom, the conduction bands have minima at the zone-boundary point k = (0.5, 0.5, 0) (one valley). Here k is in the reciprocal axes of the conventional cell. Valleys with a barrier of under 15 meV between them count as one.", "The values without an axis are for grains of all orientations side by side. In so low a symmetry the axes are the conductivity's principal ones, which are found anew at each doping and temperature. It can conduct under 5% as well along the third as it does at best, so the coefficient there is of little use."]}, "run_times": {"this_property": ["r²SCAN single point, 2 runs (11 atoms): 11 s (60 k-points) and 15 s (256 k-points) on 4 vCPUs (AMD EPYC).", "r²SCAN single point with band energies (11 atoms, 60 k-points, bands at 118 k-points): 9 s on 16 vCPUs (AMD EPYC).", "r²SCAN single point with band energies, 2 runs (11 atoms, 60 k-points): 8 s (bands at 15 k-points) and 13 s (bands at 38 k-points) on 4 vCPUs (AMD EPYC).", "r²SCAN+SOC single point with band energies, 3 runs (11 atoms, 60 k-points): from 19 s (bands at 255 k-points) to 20 s (bands at 259 k-points) on 16 vCPUs, summing to 59 s.", "BoltzTraP2, band interpolation and Boltzmann transport (11 atoms, 3 bands, 552 irreducible k-points): 6 s on 4 vCPUs (Intel Xeon).", "BoltzTraP2, band interpolation and search for valleys (11 atoms, 3 bands, 552 irreducible k-points): 4 s on 4 vCPUs (Intel Xeon).", "Together these used 22 vCPU-minutes."]}}